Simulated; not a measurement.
{"reaction": "Ti(hmds)(OMe)3 → Ti(OMe)3 + hmds", "what": "Loss of hmds from (bis(trimethylsilyl)amido)trimethoxotitanium as a radical, in the gas", "ligands": {"hmds": "bis(trimethylsilyl)amido", "OMe": "methoxo"}, "about": "Each species is calculated as one uncharged molecule in vacuum, in its lowest form found, whatever its form in a real solid, liquid or vapour. Molecules are chosen to fill series, and some have never been made.", "series": ["Loss of hmds from M(hmds)(OMe)3 as a radical, in the gas", "Loss of X from Ti(OMe)3X as a radical, in the gas", "Loss of hmds from Ti(hmds)Z3 as a radical, in the gas"], "method": {"program": "The DFT code, in Gaussian basis sets, with all electrons and scalar relativity (X2C).", "structures": "Shapes, conformers and spins were searched with the learned potential OrbMol-v2. The lowest few of each spin were then relaxed in PBE0-D3(BJ), which also gave the harmonic vibrations. That used x2c-TZVPPall on C and H, and the energies' basis on other atoms.", "energies": "Single points on those structures, each with a search for lower electronic states, in x2c-TZVPPall (quadruple zeta from K on) with added diffuse functions, and with no counterpoise correction. Open shells are unrestricted, and so is a singlet where that lowers it. Each species has the spin that is lowest in ωB97M-V, which is the main method. ωB97M(2) is a double hybrid. Its second-order term can fail badly for a partly filled d shell, above all in the first row.", "CCSD(T)": "On restricted Hartree–Fock orbitals, in x2c-TZVPPall, plus MP2's change on going to x2c-QZVPPall with added diffuse functions. Hf to Hg instead have cc-pwCVTZ-PP and cc-pwCVQZ-PP, with core potentials. The valence is correlated, with any shells just under it, and the rest is frozen. It isn't extrapolated to a complete basis.", "thermal_terms": "An ideal gas at 1 bar, of rigid rotors with PBE0-D3(BJ)'s unscaled harmonic vibrations. The entropy of modes under about 100 cm⁻¹ is damped by Grimme's formula. Only one conformer counts, so entropies and free energies of floppy molecules are rough. All the methods share these terms, and the spin–orbit shift.", "charges_and_bond_orders": "Intrinsic charges and spin populations come from the DFT code's own form of intrinsic atomic orbitals, and bond orders are Wiberg–Mayer indices in similar orbitals.", "spin_orbit_coupling": "Only degenerate radicals' first-order lowering is counted, from their PBE0 orbitals, or for a free atom from the DFT code's built-in PBE atom."}, "check_against_measurements": "This reaction counts as unchecked, as the check had too few cases like it. On 30 measured transition metals' bond enthalpies (nearly all to F, Cl or methyl, and none of them to Zr or Hf), ωB97M-V is off by a mean of 18 kJ/mol (4.8%), and passes the marks that were set beforehand.", "check_of_the_search": "Of 139 random reactions that were searched again, with 2.5 times the effort and other random starts, 0 of 263 species and 2 of 32 saddles came out over 4 kJ/mol lower. The largest fall in a barrier was 41 kJ/mol (13%). The reaction enthalpies moved by a mean of 0.1 kJ/mol (0.04%). That leaves out 1 whose repeat hadn't ended.", "doubts": ["Some of these results are doubtful; see the notes after them."], "products_less_reactants": {"enthalpy_at_298_K_kJ_per_mol": {"ωB97M-V": 362.4, "PBE0-D3(BJ)": 363.9, "r²SCAN-D4": 374.5, "ωB97M(2)": 382.9, "CCSD(T)": 392.1}, "agreement": "The 5 values agree on its sign. They span 30 kJ/mol, or 8% of ωB97M-V's.", "its_parts_kJ_per_mol": {"ωB97M-V electronic energy": 371.4, "spin–orbit shift": 0.0, "PBE0-D3(BJ) zero-point energy": -11.8, "heating to 298 K": 2.8}, "PBE0-D3(BJ)_entropy_at_298_K_J_per_mol_K": 237, "ωB97M-V_Gibbs_energy_at_1_bar_kJ_per_mol": {"298 K": 292, "500 K": 243, "700 K": 195}, "D3(BJ)_dispersion's_part_of_PBE0's_value_kJ_per_mol": 43.3}, "the_broken_bond_in_PBE0-D3(BJ)": {"ligand": "hmds", "distances_Å": {"Ti–N": 1.912}, "bond_order": 0.91, "relaxed_force_constant_N_per_m": 272, "ligand's_intrinsic_charge_e": -0.38, "ligand's_Bader_charge_e": -0.53, "electronic_energy_to_part_the_unrelaxed_fragments_kJ_per_mol": 444, "their_relaxation_afterwards_kJ_per_mol": {"the rest": -59, "the ligand": -12}}, "ceilings_on_the_rate": {"method": "A rough ceiling, as no path was searched: the equilibrium constant, times the rate at which the two products would rejoin if every collision of hard spheres 5 Å across did so, and at most kT/h. A barrier to rejoining, a change of spin or the need to line up makes the real rate lower, perhaps by powers of ten. It's the forward rate alone, in the high-pressure limit, so a small molecule at a reactor's pressure can be far slower, and a surface far faster. The rates aren't checked against measurements, and an error of 10 kJ/mol changes one 8-fold at 300 °C. The methods share their entropies, whose error can be tenfold too, and isn't in the spread.", "200 °C": {"log10_of_the_rate_per_s": {"ωB97M-V": -17.9, "PBE0-D3(BJ)": -18.0, "r²SCAN-D4": -19.2, "ωB97M(2)": -20.1, "CCSD(T)": -21.2}, "spread_across_methods_in_powers_of_ten": 3.3, "in_ωB97M-V": {"set_by": "the products' parting", "ΔH_kJ_per_mol": 361, "log10_of_the_prefactor_of_exp(−ΔH/RT)_per_s": 21.9}}, "300 °C": {"log10_of_the_rate_per_s": {"ωB97M-V": -10.9, "PBE0-D3(BJ)": -11.1, "r²SCAN-D4": -12.0, "ωB97M(2)": -12.8, "CCSD(T)": -13.6}, "spread_across_methods_in_powers_of_ten": 2.7, "in_ωB97M-V": {"set_by": "the products' parting", "ΔH_kJ_per_mol": 360, "log10_of_the_prefactor_of_exp(−ΔH/RT)_per_s": 21.8}}, "400 °C": {"log10_of_the_rate_per_s": {"ωB97M-V": -6.0, "PBE0-D3(BJ)": -6.2, "r²SCAN-D4": -7.0, "ωB97M(2)": -7.6, "CCSD(T)": -8.3}, "spread_across_methods_in_powers_of_ten": 2.3, "in_ωB97M-V": {"set_by": "the products' parting", "ΔH_kJ_per_mol": 358, "log10_of_the_prefactor_of_exp(−ΔH/RT)_per_s": 21.7}}}, "species": [{"species": "Ti(hmds)(OMe)3", "name": "(bis(trimethylsilyl)amido)trimethoxotitanium", "formula": "C9H27NO3Si2Ti", "spin": "singlet", "starts_relaxed": {"by the learned potential": 48, "by DFT, until clearly higher": 2}, "in_PBE0-D3(BJ)": {"bonds_to_the_centre": [{"ligand": "hmds", "count": 1, "distances_Å": {"Ti–N": 1.912}, "bond_order": 0.91, "relaxed_force_constant_N_per_m": 272, "ligand's_intrinsic_charge_e": -0.38}, {"ligand": "OMe", "count": 1, "distances_Å": {"Ti–O": 1.78}, "bond_order": 1.0, "relaxed_force_constant_N_per_m": 355, "ligand's_intrinsic_charge_e": -0.34}, {"ligand": "OMe", "count": 1, "distances_Å": {"Ti–O": 1.804}, "bond_order": 0.93, "relaxed_force_constant_N_per_m": 326, "ligand's_intrinsic_charge_e": -0.38}, {"ligand": "OMe", "count": 1, "distances_Å": {"Ti–O": 1.79}, "bond_order": 0.97, "relaxed_force_constant_N_per_m": 346, "ligand's_intrinsic_charge_e": -0.37}], "angles_degrees": {"N–Ti–O": [107, 110, 111], "O–Ti–O": [108, 111]}, "centre's_charge_e": {"intrinsic": 1.47, "Bader": 2.28}, "dipole_moment_D": 1.13, "highest_filled_level_eV": -6.88, "orbital_gap_eV": 6.03, "zero_point_energy_kJ_per_mol": 930.1, "entropy_at_298_K_J_per_mol_K": 760, "strongest_harmonic_infrared_bands_[cm⁻¹,km/mol]": [[885, 634], [948, 486], [1158, 330], [1190, 575], [1223, 207]], "atoms_Å": "Ti 0.000 0.000 0.000; C 0.546 3.675 -0.653; Si -0.919 3.002 0.301; C -2.385 2.727 -0.834; C -1.435 4.340 1.512; N -0.487 1.498 1.083; Si -0.288 1.308 2.808; C -1.799 1.873 3.767; C 1.226 2.250 3.384; C -0.055 -0.500 3.246; H 0.285 4.606 -1.162; H 1.374 3.887 0.029; H 0.898 2.962 -1.399; H -2.672 3.658 -1.328; H -2.177 1.986 -1.607; H -3.244 2.377 -0.256; H -0.693 4.529 2.289; H -2.388 4.116 1.994; H -1.561 5.268 0.947; H -1.885 2.956 3.837; H -2.714 1.487 3.312; H -1.742 1.477 4.784; H 1.162 3.313 3.141; H 1.359 2.161 4.465; H 2.121 1.852 2.900; H -0.943 -1.094 3.021; H 0.799 -0.959 2.746; H 0.115 -0.561 4.324; C -0.292 0.503 -3.024; O 0.076 0.568 -1.685; H -0.480 1.511 -3.408; H -1.198 -0.095 -3.158; H 0.512 0.055 -3.616; C 2.965 -0.280 0.194; O 1.636 -0.605 0.458; H 3.076 0.195 -0.788; H 3.579 -1.186 0.209; H 3.352 0.409 0.952; C -2.504 -1.596 0.630; O -1.223 -1.294 0.181; H -3.150 -1.864 -0.213; H -2.954 -0.744 1.151; H -2.471 -2.446 1.318"}}, {"species": "Ti(OMe)3", "name": "trimethoxotitanium", "formula": "C3H9O3Ti", "spin": "doublet", "⟨S²⟩_in_ωB97M-V": 0.752, "starts_relaxed": {"by the learned potential": 32, "by DFT, until clearly higher": 1}, "in_PBE0-D3(BJ)": {"bonds_to_the_centre": [{"ligand": "OMe", "count": 3, "distances_Å": {"Ti–O": 1.791}, "bond_order": 0.95, "relaxed_force_constant_N_per_m": 405, "ligand's_intrinsic_charge_e": -0.42}], "angles_degrees": {"O–Ti–O": [120]}, "centre's_charge_e": {"intrinsic": 1.25, "Bader": 1.92}, "centre's_intrinsic_spin_population": 1.07, "dipole_moment_D": 0.03, "highest_filled_level_eV": -5.28, "orbital_gap_eV": 4.35, "zero_point_energy_kJ_per_mol": 325.9, "entropy_at_298_K_J_per_mol_K": 468, "strongest_harmonic_infrared_bands_[cm⁻¹,km/mol]": [[206, 29], [620, 308], [1226, 1595], [3004, 346], [3072, 224]], "atoms_Å": "Ti 0.000 0.000 0.000; C -2.949 -1.004 0.613; O -1.660 -0.564 0.366; H -2.949 -1.786 1.380; H -3.402 -1.415 -0.295; H -3.578 -0.181 0.968; C 1.342 -0.716 -2.787; O 0.753 -0.405 -1.573; H 0.824 -1.552 -3.268; H 2.392 -0.996 -2.649; H 1.306 0.144 -3.464; C 1.593 1.722 2.140; O 0.903 0.973 1.202; H 1.479 2.792 1.937; H 2.661 1.483 2.119; H 1.217 1.525 3.150"}}, {"species": "hmds", "name": "bis(trimethylsilyl)aminyl radical", "formula": "C6H18NSi2", "smiles": "C[Si](C)(C)[N][Si](C)(C)C", "spin": "doublet", "⟨S²⟩_in_ωB97M-V": 0.754}], "notes_on_the_results": {"doubts": ["ωB97M-V's reaction energy is 30 kJ/mol below CCSD(T)'s 401 (both electronic), so the main value is unsure."]}, "run_times": ["search over shapes, conformers and spins, with the learned potential OrbMol-v2, 3 runs (16 to 43 atoms): 36 to 593 s each on 4 vCPUs (AMD EPYC, Intel Xeon).", "PBE0-D3(BJ) relaxations and vibrations, in the DFT code (43 atoms): 1,447 s on 16 vCPUs (AMD EPYC).", "single points in four functionals, with PBE0's charges and bond orders, in the DFT code (43 atoms): 410 s on 16 vCPUs (AMD EPYC).", "PBE0-D3(BJ) relaxations and vibrations, in the DFT code, 2 runs (16 to 27 atoms): 177 to 251 s each on 8 vCPUs (AMD EPYC).", "single points in four functionals, with PBE0's charges and bond orders, in the DFT code, 2 runs (16 to 27 atoms): 165 to 218 s each on 8 vCPUs (AMD EPYC).", "CCSD(T) in a triple-zeta basis, and MP2 in a quadruple-zeta one, in the DFT code, 2 runs (27 to 43 atoms): 80 to 230 s each on one H200.", "CCSD(T) in a triple-zeta basis, and MP2 in a quadruple-zeta one, in the DFT code, in which at least one calculation stopped for want of memory (16 atoms): 215 s on 16 vCPUs (AMD EPYC).", "CCSD(T) in a triple-zeta basis, and MP2 in a quadruple-zeta one, in the DFT code (16 atoms): 926 s on 32 vCPUs (AMD EPYC).", "PBE0-D3(BJ) single points of the two unrelaxed fragments, in the DFT code (16 atoms): 16 s on 16 vCPUs (AMD EPYC)."]}